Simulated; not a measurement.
{"material": "amorphous SiO₂/largely crystalline HfO₂ with an oxide layer of 50% Nb and 50% Tb", "family": "dipole layers between amorphous silica and largely crystalline hafnia", "design": {"dopant": "Nb", "codopant": "Tb", "share": 50}, "added_cations_1e14_per_cm2": {"Nb": 3.63, "Tb": 3.63}, "method": "Learned potentials made this structure. NEP89 quenched the two films, and PET-MAD relaxed them, and then, with every mass set to 25 u, melted the middle of the stack at 5000 K, held it at 3200 K for 4.5 ps, cooled it to 1400 K in 9 ps and then to 100 K, and relaxed it. r²SCAN in our DFT code at 500 eV (PAW, Γ point, dipole correction) then relaxed it for up to 12 steps, towards 0.12 eV/Å. Atoms tagged 0 stayed where the potentials put them, and those tagged 2 moved as one body. The undoped stacks' and crystalline oxides' values were calculated beforehand in our DFT code, with the same PAW files. A threshold shift is the vacuum step of a blank, which is the same stack with a layer of HfO₂, less this stack's. The learned potential is poor for open 4f shells, so it melted Y in place of Tb, and only the DFT relaxation tells the two apart. There Tb is trivalent, with its 4f electrons held in the core, so their levels are left out of the gap.", "check_against_measurements": "This method missed its check: for six elements, differences between mean shifts were 0.32 V off, where 0.25 was allowed and predicting no change gives 0.44. That supports a large change's direction, and not its size. The other quantities are unchecked. No measured shift was compared for Nb. No measured shift was compared for Tb.", "limits": "There is no silicon channel, gate metal or fixed charge, and the layer was put at the interface by hand. The potentials have no explicit long-range electrostatics. PET-MAD's energies favour large dipoles more than r²SCAN's do, so it probably exaggerates differences between layers. The slab's free faces can set its gap. The melt's height is fixed by an assumed volume for each oxide, which the added thickness mostly repeats.", "note": "This is one small glass. Its step scatters from glass to glass by 0.6 to 1.2 V, depending on the layer, so only the mean of many is a prediction. A state's shares are as our DFT code divides it among the atoms, and another division would give other shares.", "caution": "Some of these results are doubtful; see the notes after them.", "zero_of_the_shifts": "The blank only adds HfO₂ to HfO₂, which should shift nothing, yet its vacuum step lies 0.26 ± 0.05 V from that of the stack with no layer, for an unknown cause. So the zero of these shifts is unsure by about that much, and those from the blank were mostly more negative than the measured ones. This layer's mean shift is negative from the blank and positive from the stack with no layer, so the calculation doesn't show which way it moves a threshold.", "threshold_shift_of_all_cells_V": {"mean": -0.138, "standard_error": 0.072, "cells": 128, "mean_from_the_stack_with_no_layer": 0.127}, "r2SCAN": {"vacuum_step_hafnia_less_silica_eV": -2.232, "slab_gap_eV": 3.405, "highest_filled_state_shares": {"Si": 0.03, "O": 0.95, "Hf": 0.0, "Tb": 0.02, "Nb": 0.0}, "lowest_empty_state_shares": {"Si": 0.0, "O": 0.33, "Hf": 0.04, "Tb": 0.02, "Nb": 0.6}, "threshold_shift_V": 0.211, "largest_force_left_eV_per_angstrom": 0.097, "dopants": {"Nb": {"effective_coordination_number": 4.36, "oxygen_bond_angstrom": 1.9, "share_of_its_oxygens_on_Si": 0.12, "share_of_its_oxygens_on_Hf": 0.59}, "Tb": {"effective_coordination_number": 5.48, "oxygen_bond_angstrom": 2.285, "share_of_its_oxygens_on_Si": 0.12, "share_of_its_oxygens_on_Hf": 0.67}}, "Si_O_Si_bridges": 45, "oxygens_on_one_Si": 6, "O_O_bonds": 0}, "structure_from_the_learned_potentials": {"cell_angstrom": [10.5, 10.5, 29.0], "elements": "Si O O Si O O Si O O O O O O O O O O O Si Si O Si O O O O Si Si O O Si O O Si Si O Si O Si Si O O O O Si Si O O O O O O O Si Si O O O Si Si Si O O Si O O O Si O O O Si O Hf Hf O Hf O O O Hf O O Hf O O O O O O Hf Hf Hf O O O O Hf O Hf Hf O O Hf Hf O O Hf O Hf Hf O Hf O Hf O Hf O O O O O Hf O O Hf O O O Hf O O O O O O O O O O O Hf O Hf O O Tb O O O O O O O Nb O Tb O Tb Nb O O Tb Nb O Nb O O", "tags": "110110010111001001101111011001000100010100000111100100100011011010001010111222122112212221121211222211121221122221121111221122121121211221221112111111111111111111111111", "positions_angstrom": [[4.811, 9.623, 11.117], [3.3, 6.571, 9.646], [6.627, 9.704, 5.155], [10.254, 1.063, 10.849], [7.288, 6.387, 12.132], [6.718, 4.893, 7.349], [4.509, 2.993, 8.062], [5.89, 2.924, 8.909], [7.6, 8.615, 7.447], [0.472, 3.566, 13.017], [5.258, 5.517, 10.821], [2.904, 10.271, 16.561], [5.556, 5.339, 5.012], [1.045, 4.351, 5.673], [4.185, 9.862, 9.632], [8.348, 3.036, 8.012], [1.243, 9.675, 5.286], [7.544, 4.737, 9.92], [10.312, 6.492, 9.928], [0.204, 8.68, 6.062], [0.803, 7.79, 9.86], [7.658, 10.29, 12.051], [4.12, 0.009, 12.234], [8.963, 9.039, 9.572], [4.457, 6.346, 7.131], [8.781, 0.68, 11.33], [4.028, 6.557, 11.135], [7.862, 9.688, 6.232], [9.864, 2.401, 5.975], [0.449, 5.04, 9.778], [4.021, 10.445, 8.172], [7.293, 3.114, 5.564], [2.915, 6.08, 5.039], [0.77, 3.47, 9.614], [3.371, 5.82, 8.194], [4.822, 3.277, 6.483], [7.117, 3.914, 8.593], [0.503, 0.019, 9.846], [1.555, 5.878, 5.928], [6.769, 5.98, 10.641], [3.652, 4.265, 8.612], [3.831, 10.454, 5.051], [1.917, 5.953, 7.509], [3.85, 1.557, 8.261], [6.113, 4.17, 6.01], [1.628, 2.607, 12.273], [6.891, 7.29, 9.663], [9.669, 6.69, 11.401], [6.086, 7.533, 14.649], [1.891, 1.73, 5.904], [5.171, 9.845, 7.19], [2.789, 2.403, 13.324], [8.015, 0.734, 6.721], [0.844, 2.901, 6.409], [8.628, 7.28, 12.482], [9.223, 9.119, 5.554], [2.683, 10.059, 7.336], [0.941, 3.118, 8.022], [0.07, 9.1, 9.243], [8.105, 7.896, 8.793], [2.395, 0.167, 5.849], [4.648, 8.039, 11.389], [8.324, 8.868, 12.445], [8.362, 2.306, 6.541], [1.936, 3.166, 10.751], [4.749, 7.971, 5.133], [0.517, 7.113, 5.671], [4.431, 6.442, 5.517], [9.214, 6.679, 8.703], [0.293, 8.938, 7.67], [10.076, 2.498, 10.122], [5.069, 9.499, 5.591], [7.687, 7.796, 16.643], [3.731, 0.122, 18.377], [0.916, 9.152, 19.768], [3.696, 9.057, 22.169], [4.814, 7.308, 22.458], [6.179, 0.305, 23.93], [3.519, 4.323, 16.216], [3.695, 5.562, 22.169], [4.812, 0.307, 22.455], [6.838, 3.521, 18.708], [5.873, 5.012, 15.289], [7.477, 9.051, 23.558], [3.696, 2.059, 22.167], [8.177, 5.648, 19.342], [8.947, 5.554, 22.169], [6.223, 2.051, 21.971], [8.621, 0.301, 23.98], [4.343, 7.724, 16.486], [9.016, 7.098, 18.154], [2.229, 9.055, 23.562], [1.01, 5.393, 19.882], [3.372, 3.809, 23.981], [8.52, 5.527, 16.745], [10.292, 0.233, 20.371], [8.621, 3.8, 23.979], [4.811, 3.81, 22.455], [8.626, 7.303, 23.986], [7.474, 2.05, 23.556], [6.563, 9.373, 19.889], [7.219, 0.687, 13.373], [1.98, 6.677, 16.018], [2.226, 2.057, 23.557], [5.443, 3.67, 16.72], [0.93, 3.808, 23.931], [8.948, 9.051, 22.169], [4.137, 7.237, 18.472], [8.013, 8.269, 19.385], [10.065, 7.303, 22.461], [10.061, 3.802, 22.456], [0.977, 9.046, 21.978], [7.476, 5.552, 23.558], [7.52, 10.37, 16.381], [7.626, 6.079, 15.109], [3.378, 7.31, 23.988], [0.678, 2.031, 19.695], [10.001, 1.84, 18.112], [5.408, 9.192, 18.156], [4.819, 0.275, 20.277], [6.225, 9.049, 21.974], [6.184, 7.303, 23.932], [5.933, 2.035, 19.771], [1.698, 3.625, 18.762], [6.18, 3.806, 23.929], [2.226, 5.558, 23.561], [5.255, 7.24, 20.189], [0.973, 2.051, 21.973], [0.329, 3.856, 16.033], [1.822, 4.854, 17.039], [6.224, 5.553, 21.973], [0.074, 5.653, 18.14], [0.974, 5.551, 21.976], [2.054, 0.626, 19.283], [8.437, 4.298, 14.25], [3.372, 0.309, 23.98], [8.946, 2.05, 22.165], [7.349, 0.642, 19.614], [0.935, 7.302, 23.936], [0.93, 0.307, 23.931], [2.611, 5.995, 18.781], [6.288, 5.327, 19.8], [2.802, 8.725, 19.004], [10.062, 0.302, 22.456], [0.455, 9.432, 15.452], [5.471, 10.2, 15.151], [9.656, 0.092, 16.797], [9.24, 1.571, 15.007], [7.347, 2.746, 16.363], [3.399, 6.109, 12.552], [5.306, 5.556, 18.063], [5.04, 3.813, 20.426], [5.233, 2.159, 15.199], [2.94, 8.738, 14.28], [6.928, 1.263, 15.175], [9.013, 6.951, 13.995], [8.901, 3.823, 17.999], [10.196, 3.809, 20.321], [3.658, 0.622, 14.13], [6.064, 8.716, 16.111], [6.4, 10.03, 11.086], [10.395, 8.821, 18.06], [4.058, 6.24, 14.605], [9.882, 3.277, 14.514], [0.141, 7.276, 20.264], [2.049, 8.647, 15.815], [4.754, 1.878, 18.079], [0.775, 1.208, 12.105]]}, "structure_after_r2SCAN": {"cell_angstrom": [10.5, 10.5, 29.0], "elements": "Si O O Si O O Si O O O O O O O O O O O Si Si O Si O O O O Si Si O O Si O O Si Si O Si O Si Si O O O O Si Si O O O O O O O Si Si O O O Si Si Si O O Si O O O Si O O O Si O Hf Hf O Hf O O O Hf O O Hf O O O O O O Hf Hf Hf O O O O Hf O Hf Hf O O Hf Hf O O Hf O Hf Hf O Hf O Hf O Hf O O O O O Hf O O Hf O O O Hf O O O O O O O O O O O Hf O Hf O O Tb O O O O O O O Nb O Tb O Tb Nb O O Tb Nb O Nb O O", "tags": "110110010111001001101111011001000100010100000111100100100011011010001010111222122112212221121211222211121221122221121111221122121121211221221112111111111111111111111111", "positions_angstrom": [[4.77, 9.551, 11.052], [3.283, 6.627, 9.587], [6.627, 9.704, 5.155], [10.232, 1.028, 10.808], [7.242, 6.352, 12.124], [6.718, 4.893, 7.349], [4.509, 2.993, 8.062], [5.888, 2.929, 8.91], [7.6, 8.615, 7.447], [0.302, 3.553, 12.868], [5.214, 5.514, 10.793], [2.654, 10.06, 16.21], [5.556, 5.339, 5.012], [1.045, 4.351, 5.673], [4.101, 9.768, 9.594], [8.348, 3.036, 8.012], [1.243, 9.675, 5.286], [7.53, 4.732, 9.927], [10.285, 6.47, 9.923], [0.204, 8.68, 6.062], [0.779, 7.763, 9.872], [7.601, 10.197, 11.889], [4.104, 0.016, 12.118], [8.958, 9.01, 9.576], [4.457, 6.346, 7.131], [8.76, 0.62, 11.273], [3.955, 6.531, 11.068], [7.862, 9.688, 6.232], [9.864, 2.401, 5.975], [0.415, 5.018, 9.775], [4.021, 10.445, 8.172], [7.293, 3.114, 5.564], [2.915, 6.08, 5.039], [0.731, 3.454, 9.59], [3.371, 5.82, 8.194], [4.822, 3.277, 6.483], [7.117, 3.914, 8.593], [0.504, -0.007, 9.828], [1.555, 5.878, 5.928], [6.727, 5.964, 10.622], [3.652, 4.265, 8.612], [3.831, 10.454, 5.051], [1.917, 5.953, 7.509], [3.85, 1.557, 8.261], [6.113, 4.17, 6.01], [1.538, 2.636, 12.22], [6.875, 7.277, 9.658], [9.638, 6.65, 11.4], [5.75, 7.289, 14.382], [1.891, 1.73, 5.904], [5.171, 9.845, 7.19], [2.668, 2.481, 13.306], [8.015, 0.734, 6.721], [0.844, 2.901, 6.409], [8.596, 7.239, 12.468], [9.223, 9.119, 5.554], [2.683, 10.059, 7.336], [0.941, 3.118, 8.022], [0.065, 9.072, 9.236], [8.09, 7.882, 8.784], [2.395, 0.167, 5.849], [4.573, 7.991, 11.427], [8.285, 8.825, 12.416], [8.362, 2.306, 6.541], [1.905, 3.134, 10.703], [4.749, 7.971, 5.133], [0.517, 7.113, 5.671], [4.431, 6.442, 5.517], [9.193, 6.661, 8.696], [0.293, 8.938, 7.67], [10.042, 2.469, 10.101], [5.069, 9.499, 5.591], [7.312, 7.572, 16.395], [3.38, -0.143, 18.058], [0.539, 8.879, 19.428], [3.325, 8.772, 21.837], [4.442, 7.023, 22.126], [5.807, 0.02, 23.598], [3.206, 4.058, 15.983], [3.323, 5.277, 21.838], [4.44, 0.022, 22.123], [6.462, 3.264, 18.385], [5.589, 4.743, 15.013], [7.106, 8.766, 23.227], [3.325, 1.774, 21.836], [7.827, 5.347, 19.041], [8.575, 5.269, 21.838], [5.851, 1.766, 21.64], [8.25, 0.016, 23.649], [3.973, 7.501, 16.177], [8.647, 6.828, 17.864], [1.857, 8.77, 23.231], [0.634, 5.11, 19.553], [3.001, 3.524, 23.65], [8.126, 5.291, 16.446], [9.928, -0.045, 20.045], [8.25, 3.515, 23.648], [4.439, 3.525, 22.124], [8.254, 7.018, 23.655], [7.102, 1.766, 23.224], [6.19, 9.099, 19.578], [7.0, 0.598, 13.131], [1.686, 6.399, 15.709], [1.854, 1.773, 23.226], [5.149, 3.435, 16.443], [0.558, 3.523, 23.6], [8.576, 8.766, 21.837], [3.763, 6.964, 18.152], [7.6, 7.938, 19.123], [9.694, 7.018, 22.129], [9.69, 3.518, 22.124], [0.605, 8.761, 21.646], [7.105, 5.267, 23.227], [7.227, 10.128, 16.093], [7.32, 5.872, 14.782], [3.006, 7.025, 23.657], [0.324, 1.75, 19.362], [9.677, 1.557, 17.784], [5.054, 8.928, 17.843], [4.442, 0.003, 19.958], [5.853, 8.764, 21.642], [5.813, 7.018, 23.6], [5.572, 1.766, 19.443], [1.332, 3.36, 18.451], [5.808, 3.521, 23.598], [1.854, 5.273, 23.23], [4.851, 6.969, 19.883], [0.601, 1.766, 21.642], [-0.062, 3.624, 15.785], [1.481, 4.602, 16.73], [5.852, 5.268, 21.642], [-0.281, 5.405, 17.817], [0.602, 5.267, 21.644], [1.687, 0.342, 18.945], [8.132, 4.118, 13.913], [3.0, 0.024, 23.648], [8.574, 1.765, 21.834], [6.978, 0.363, 19.322], [0.563, 7.017, 23.605], [0.559, 0.022, 23.599], [2.256, 5.716, 18.482], [5.932, 5.063, 19.477], [2.405, 8.453, 18.598], [9.69, 0.017, 22.124], [0.244, 9.212, 15.135], [5.199, 9.985, 14.847], [9.382, -0.168, 16.432], [8.991, 1.364, 14.692], [7.086, 2.518, 16.079], [3.182, 5.961, 12.342], [4.974, 5.333, 17.741], [4.677, 3.539, 20.1], [4.932, 1.926, 14.979], [2.663, 8.492, 13.941], [6.641, 1.04, 14.921], [8.886, 6.861, 13.992], [8.572, 3.558, 17.674], [9.824, 3.52, 19.99], [3.342, 0.515, 13.965], [5.732, 8.49, 15.822], [6.373, 9.885, 10.907], [9.986, 8.551, 17.76], [3.742, 5.917, 14.398], [9.57, 3.09, 14.21], [-0.244, 7.001, 19.944], [1.82, 8.386, 15.478], [4.406, 1.599, 17.768], [0.74, 1.185, 12.085]]}, "notes_on_the_results": {"known_limit": "Where our DFT code holds a lanthanide's 4f shell in the core, it uses pslibrary's PAW files with an added f projector. That projector was set by agreement with VASP, so a repeat in VASP isn't wholly independent. "}, "run_times": ["melt and quench of 2 cells with the learned potential PET-MAD, 64 runs (168 atoms): 2,110 to 5,756 s each on 4 vCPUs (AMD EPYC, Intel Xeon).", "r²SCAN relaxation in our DFT code, 128 runs (168 atoms): 141 to 1,227 s each on 16 vCPUs (AMD EPYC, Intel Xeon).", "HSE06 single point in our DFT code, 4 runs (168 atoms): 643 to 1,823 s each on 16 vCPUs (AMD EPYC, Intel Xeon)."]}